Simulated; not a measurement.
{"formula": "CeSi5", "space_group": "Immm", "property": "relaxed structure and formation energy", "method": {"name": "r²SCAN", "program": "dft", "known_error": "On alloys and other crystals with few anions or none in our tests, it missed measured formation enthalpies by 0.05 eV per atom and volumes by 1.5% on average."}, "notes": ["A learned potential took the relaxation's first steps, and DFT finished it. No distortion of lower symmetry was looked for, except any that an order of spins or orbitals brings, so the crystal may be unstable against one.", "The hull is built from a list of measured and predicted phases of these elements, in the same method. Most of those were relaxed by a learned potential and then loosely by DFT, which in a few left the potential's cell as it was.", "The states at the Fermi level are averaged over about 0.1 eV.", "A label such as Si1 counts that element's sites, in the structure's order.", "The formation energy is relative to fcc Ce and diamond Si.", "Our list of phases has no other structure of this formula, so none was compared.", "r²SCAN leaves the 4f electron of trivalent Ce at the Fermi level, which can make an insulator a metal. A partly filled 4f shell has several states in r²SCAN, and a calculation can end in one that is up to 0.1 eV per atom above the lowest."], "caution": "Some of these results are doubtful; see the notes after them.", "values": {"formation_energy_eV_per_atom": -0.184, "energy_above_hull_meV_per_atom": 154, "cohesive_energy_eV_per_atom": 4.74, "band_gap_eV": 0.0, "states_at_fermi_level_per_eV_per_atom": 0.53, "unenhanced_sommerfeld_coefficient_mJ_per_K2_per_mol_of_atoms": 1.24, "density_g_per_cm3": 4.44, "volume_Å3_per_atom": 17.5, "magnetic_order": "ferromagnetic", "kind_of_order_is_decided_in_this_method": false, "net_moment_μB_per_formula_unit": 0.26, "dimensions_of_bonding": 3, "is_polar": false, "nearest_neighbours_Å": {"Si–Si": 2.36, "Ce–Si": 3.02}, "neighbours": {"Ce": "14 Si (2 at 3.02, 8 at 3.08 and 4 at 3.27 Å) and 2 Ce at 3.74 Å", "Si1": "8 Si at 2.73 Å and 2 Ce at 3.02 Å", "Si2": "5 Si (1 at 2.36, 2 at 2.46 and 2 at 2.73 Å) and 3 Ce (2 at 3.08 and 1 at 3.27 Å) [1 more Si at 3.20 Å]"}, "lowest_mixture_of_other_formulas": [{"formula": "CeSi2", "space_group": "I4_1/amd", "share_of_atoms": 0.5, "formation_energy_eV_per_atom": -0.676, "structure_is_from": "the Materials Project"}, {"formula": "Si", "share_of_atoms": 0.5}], "energy_above_that_mixture_meV_per_atom": 154}, "structure": {"cell": {"a": 3.739, "b": 6.044, "c": 9.294}, "sites": [["Ce", "2a", 0, 0, 0], ["Si", "2d", 0.5, 0, 0.5], ["Si", "8l", 0, 0.195, 0.3278]], "relaxed_in": "r²SCAN", "before_relaxation": {"source": "a calculated one from the Materials Project", "space_group": "Immm", "cell": {"a": 3.773, "b": 6.047, "c": 9.277}, "sites": [["Ce", "2a", 0, 0, 0], ["Si", "2d", 0.5, 0, 0.5], ["Si", "8l", 0, 0.198, 0.3289]]}}, "notes_on_the_results": {"notes": ["The relaxed crystal is itself among the listed phases, one from the Materials Project, and the Materials Project or the COD lists a sample in its space group.", "The magnetic order is undecided, since the lowest states are too close to rank with confidence. DFT often gives a metal weak moments that the real one lacks, so this one's may not be real."]}, "run_times": {"relaxation_and_ground_state": ["r²SCAN single point, 9 runs: from 9 s (6 atoms, 288 k-points, light settings) to 2.5 min (12 atoms, 144 k-points, spin-polarised, light settings) on 4 vCPUs (AMD EPYC), summing to 6.3 min.", "r²SCAN single point, 4 runs (12 atoms, spin-polarised): from 13 s (144 k-points, light settings) to 1.8 min (432 k-points) on 16 vCPUs (AMD EPYC), summing to 3.2 min.", "r²SCAN relaxation (6 atoms, 360 k-points, 6 steps): 47 s on 4 vCPUs (AMD EPYC).", "r²SCAN relaxation (6 atoms, 864 k-points, 4 steps): 17 s on 16 vCPUs (AMD EPYC).", "r²SCAN single point with band energies (6 atoms, 864 k-points, bands at 354 k-points, spin-polarised): 38 s on 16 vCPUs (AMD EPYC).", "Together these used 94 vCPU-minutes."]}}